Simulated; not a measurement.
{"material": "Zn0.67Mg0.33O with Ga on 4.17% of the cation sites and compensating vacancies on 2.08% of the cation sites, stress-free", "series": ["Zn0.67Mg0.33O with 2 X on cation sites and 1 cation vacancy, in a cell of 48 formula units, stress-free: the element X changes", "Zn0.67Mg0.33O with 2n Ga on cation sites and n cation vacancies, in a cell of 48 formula units, stress-free: the number n changes"], "method": "Plane-wave PAW DFT in our DFT code, with static nuclei, in a neutral periodic cell of 48 formula units, Zn29Mg16Ga2O48. Structures were searched with the learned potential PET-MAD, which also proposed the steps, and relaxed on r²SCAN+rVV10's forces at the k-point (¼, ¼, ¼). Values in r²SCAN, PBEsol and LDA are each relaxed again in that functional, on its own lattice, and HSE06's are single points on the r²SCAN+rVV10 structures. Energies, gaps and charges are taken on four k-points that include Γ, after a search for lower electronic states, which also tries spin in the main method, and in the others if the gap is narrow. A gap is between the last filled and the first empty level there, a defect's included. The smooth cutoff is centred at 570 eV, or 510 eV in HSE06. The cell's size and c/a are free, and it keeps its hexagonal or cubic shape. The cations are in one fixed quasi-random arrangement. VASP 6.6.1 repeated the r²SCAN+rVV10 points at (¼, ¼, ¼) and 600 eV. Coordinations are Hoppe's effective ones, with their weighted bond lengths. PET-MAD tried each compensating vacancy or guest anion on each site in turn, separately in each stress-free phase. The layered structure is the wurtzite's own cell, relaxed with each column's mean buckling held at zero, so it needn't be a minimum. Rock salt and zinc blende have a quasi-random arrangement of their own. Two cells' levels are lined up by the mean electrostatic potential at their O atoms. There is no vibrational, surface or interface energy.", "known_errors": ["The checks against measurements give mean differences, for r²SCAN+rVV10 unless another method is named. Our marks were set beforehand. A value's is in brackets, and changes between compositions or stresses have to be within 50% of their size, with 80% going the right way.", "The lattice constant a, against AlScN and GaScN films: 0.8% off on 13 values (mark 1%); the changes are 31% off; 9 of 9 go the right way. This met our marks.", "The ratio c/a, against AlScN, AlBN, GaScN and ZnMgO films: 0.9% off on 20 values (mark 1.5%); the changes are 33% off; 12 of 12 go the right way. This met our marks.", "The HSE06 gap, against AlScN, AlBN, AlYN and ZnMgO films: 12% off on 13 values (mark 10%); the changes are 39% off; 7 of 8 go the right way. This missed our marks.", "The dopant's share past which rock salt is lower than wurtzite, against where it first appears in films: 33% off on 4 values (mark 25%). This missed our marks. It's 49% against 35 to 40% in AlScN, 37% against 58% in ZnMgO, and 19% against 30% in AlCrN.", "Other dopants weren't checked, nor the effects of vacancies or strain.", "VASP's r²SCAN+rVV10 differs by 1% on 7 energies (of 339 meV per formula unit on average).", "In undoped crystals, on 33 energies (of 350 meV per formula unit on average), the differences from the RPA are 3% for r²SCAN+rVV10, 5% for r²SCAN, 9% for PBEsol, 6% for LDA and 4% for HSE06.", "A doped cell's stress-free phases are searched twice, the second time harder. So a lower form may remain.", "Another quasi-random arrangement of the dopants changed 36 energies between phases by 5% on average, and 27 meV per formula unit at most."], "energy_over_the_wurtzite_phase_meV_per_formula_unit": {"layered hexagonal (held flat)": {"r²SCAN+rVV10": 24.8, "r²SCAN": 36.9, "PBEsol": 38.4, "LDA": 31.0, "HSE06": 50.8, "r²SCAN+rVV10 in VASP": 23.2, "methods_agree_on_the_sign": "yes"}, "rock salt": {"r²SCAN+rVV10": -10.6, "r²SCAN": 38.1, "PBEsol": 44.2, "LDA": 19.2, "HSE06": 89.2, "r²SCAN+rVV10 in VASP": -14.8, "methods_agree_on_the_sign": "no"}, "zinc blende": {"r²SCAN+rVV10": 35.2, "r²SCAN": 35.5, "PBEsol": 31.0, "LDA": 30.9, "HSE06": 40.1, "r²SCAN+rVV10 in VASP": 35.0, "methods_agree_on_the_sign": "yes"}}, "lowest_of_these": {"r²SCAN+rVV10": "rock salt", "r²SCAN": "wurtzite", "PBEsol": "wurtzite", "LDA": "wurtzite", "HSE06": "wurtzite", "r²SCAN+rVV10 in VASP": "rock salt"}, "changes": {"from": "ZnO with Mg on 33.3% of the cation sites, stress-free", "the layered hexagonal (held flat) phase's energy over the wurtzite phase's, in meV per formula unit": {"r²SCAN+rVV10": -17.4, "r²SCAN": -16.8, "PBEsol": -16.9, "LDA": -18.9, "HSE06": -16.6, "methods_agree_on_the_sign": "yes"}, "the rock salt phase's energy over the wurtzite phase's, in meV per formula unit": {"r²SCAN+rVV10": -26.1, "r²SCAN": -26.9, "PBEsol": -28.7, "LDA": -31.6, "HSE06": -27.4, "methods_agree_on_the_sign": "yes"}, "the zinc blende phase's energy over the wurtzite phase's, in meV per formula unit": {"r²SCAN+rVV10": 6.8, "r²SCAN": 6.7, "PBEsol": 6.4, "LDA": 7.1, "HSE06": 6.5, "methods_agree_on_the_sign": "yes"}, "the wurtzite phase's gap, in eV": {"r²SCAN+rVV10": -0.46, "r²SCAN": -0.48, "PBEsol": -0.46, "LDA": -0.45, "HSE06": -0.57, "methods_agree_on_the_sign": "yes"}, "the wurtzite phase's last filled and first empty levels, in eV": {"HSE06": [0.6, 0.03]}}, "phases": {"wurtzite": {"search": "PET-MAD relaxed 91 starts, of which 91 kept this phase, and r²SCAN+rVV10 refined 14.", "r²SCAN+rVV10": {"a_A": 3.241, "c_A": 5.146, "c_over_a": 1.588, "mean_u": 0.3861, "least_and_most_buckling_of_a_column_A": [0.23, 0.67], "volume_per_cation_site_A3": 23.4, "by_element": {"Zn": {"coordination": 4.0, "bond_A": 1.969, "bader_charge_e": 1.28}, "Mg": {"coordination": 4.0, "bond_A": 1.961, "bader_charge_e": 1.74}, "Ga": {"coordination": 4.0, "bond_A": 1.862, "bader_charge_e": 1.91}, "O": {"coordination": 3.9, "bond_A": 1.96, "bader_charge_e": -1.43}}}, "r²SCAN": {"a_A": 3.249, "c_A": 5.165}, "PBEsol": {"a_A": 3.247, "c_A": 5.169}, "LDA": {"a_A": 3.207, "c_A": 5.107}, "gap_eV": {"r²SCAN+rVV10": 1.57, "r²SCAN": 1.59, "PBEsol": 1.02, "LDA": 1.14, "HSE06": 2.77}, "lowest_sites_found": [{"what": "cation vacancy", "bonded_sites": ["O", "O", "O", "O"], "nearest_dopant_A": 3.2}]}, "layered hexagonal (held flat)": {"r²SCAN+rVV10": {"a_A": 3.437, "c_A": 4.322, "c_over_a": 1.258, "mean_u": 0.5, "least_and_most_buckling_of_a_column_A": [0.0, 0.0], "volume_per_cation_site_A3": 22.1, "by_element": {"Zn": {"coordination": 4.6, "bond_A": 2.035, "bader_charge_e": 1.3}, "Mg": {"coordination": 4.7, "bond_A": 2.023, "bader_charge_e": 1.74}, "Ga": {"coordination": 4.4, "bond_A": 1.92, "bader_charge_e": 1.94}, "O": {"coordination": 4.6, "bond_A": 2.025, "bader_charge_e": -1.45}}}, "r²SCAN": {"a_A": 3.445, "c_A": 4.336}, "PBEsol": {"a_A": 3.443, "c_A": 4.348}, "LDA": {"a_A": 3.404, "c_A": 4.287}, "gap_eV": {"r²SCAN+rVV10": 1.83, "r²SCAN": 1.87, "PBEsol": 1.29, "LDA": 1.4, "HSE06": 3.09}, "last_filled_and_first_empty_levels'_shifts_from_the_wurtzite_phase_eV": {"HSE06": [-0.23, 0.1]}}, "rock salt": {"search": "PET-MAD relaxed 91 starts, of which 91 kept this phase, and r²SCAN+rVV10 refined 11.", "r²SCAN+rVV10": {"a_A": 4.231, "volume_per_cation_site_A3": 18.93, "by_element": {"Zn": {"coordination": 5.9, "bond_A": 2.121, "bader_charge_e": 1.33}, "Mg": {"coordination": 5.9, "bond_A": 2.1, "bader_charge_e": 1.75}, "Ga": {"coordination": 5.8, "bond_A": 2.007, "bader_charge_e": 1.96}, "O": {"coordination": 5.8, "bond_A": 2.108, "bader_charge_e": -1.47}}}, "r²SCAN": {"a_A": 4.242}, "PBEsol": {"a_A": 4.244}, "LDA": {"a_A": 4.192}, "gap_eV": {"r²SCAN+rVV10": 2.42, "r²SCAN": 2.42, "PBEsol": 1.69, "LDA": 1.92, "HSE06": 3.61}, "last_filled_and_first_empty_levels'_shifts_from_the_wurtzite_phase_eV": {"HSE06": [-0.23, 0.62]}, "lowest_sites_found": [{"what": "cation vacancy", "bonded_sites": ["O", "O", "O", "O", "O", "O"], "nearest_dopant_A": 4.2}]}, "zinc blende": {"search": "PET-MAD relaxed 91 starts, of which 91 kept this phase, and r²SCAN+rVV10 refined 11.", "r²SCAN+rVV10": {"a_A": 4.542, "volume_per_cation_site_A3": 23.42, "by_element": {"Mg": {"coordination": 4.0, "bond_A": 1.958, "bader_charge_e": 1.73}, "Zn": {"coordination": 4.0, "bond_A": 1.968, "bader_charge_e": 1.27}, "Ga": {"coordination": 4.0, "bond_A": 1.861, "bader_charge_e": 1.89}, "O": {"coordination": 3.9, "bond_A": 1.958, "bader_charge_e": -1.42}}}, "r²SCAN": {"a_A": 4.555}, "PBEsol": {"a_A": 4.555}, "LDA": {"a_A": 4.499}, "gap_eV": {"r²SCAN+rVV10": 1.59, "r²SCAN": 1.62, "PBEsol": 1.05, "LDA": 1.18, "HSE06": 2.76}, "last_filled_and_first_empty_levels'_shifts_from_the_wurtzite_phase_eV": {"HSE06": [-0.12, -0.13]}, "lowest_sites_found": [{"what": "cation vacancy", "bonded_sites": ["O", "O", "O", "O"], "nearest_dopant_A": 3.2}]}}, "r²SCAN+rVV10_structure_of_the_wurtzite_phase": {"cell_A": [[9.722, 0.0, 0.0], [0.0, 11.226, 0.0], [0.0, 0.0, 10.293]], "fractional_positions": {"Zn": "0.9998 0.9999 0.9985; 0.1698 0.2472 0.9986; 0.0008 0.1652 0.2514; 0.0001 0.9971 0.4992; 0.1638 0.2567 0.4971; 0.0018 0.1671 0.7484; 0.1708 0.4148 0.7476; 0.1657 0.9171 0.2537; 0.9999 0.6681 0.7502; 0.1661 0.9160 0.7506; 0.3320 0.1683 0.2551; 0.5009 0.4168 0.2564; 0.5002 0.2516 0.4992; 0.3366 0.5001 0.0017; 0.4989 0.7509 0.0003; 0.5011 0.9183 0.2521; 0.4986 0.7485 0.5008; 0.4995 0.9149 0.7517; 0.8317 0.2459 0.0018; 0.6682 0.1675 0.2534; 0.6659 0.9990 0.5018; 0.8361 0.2533 0.4964; 0.6642 0.1674 0.7509; 0.6611 0.4995 0.0036; 0.8332 0.9166 0.2531; 0.6744 0.4995 0.4974; 0.8335 0.7458 0.4995; 0.6672 0.6676 0.7518; 0.8338 0.9171 0.7505", "Mg": "0.1662 0.4170 0.2482; 0.0007 0.5003 0.9815; 0.1656 0.7512 0.9986; 0.1631 0.7479 0.4992; 0.3325 0.0011 0.0007; 0.4986 0.2520 0.0014; 0.3335 0.9989 0.5009; 0.3334 0.1654 0.7479; 0.4997 0.4172 0.7467; 0.3348 0.6674 0.2510; 0.3287 0.4996 0.4990; 0.3319 0.6660 0.7512; 0.6671 0.0008 0.9991; 0.8366 0.4180 0.2543; 0.8338 0.7513 0.9972; 0.6656 0.6667 0.2503", "Ga": "0.9987 0.6648 0.2491; 0.8337 0.4162 0.7511", "O": "0.9995 0.9976 0.1913; 0.1655 0.2488 0.1897; 0.9995 0.1631 0.4434; 0.1808 0.4108 0.4314; 0.9993 0.0004 0.6923; 0.1674 0.2485 0.6918; 0.9993 0.1666 0.9403; 0.1713 0.4146 0.9454; 0.9991 0.5091 0.1825; 0.1598 0.7447 0.1918; 0.9986 0.6829 0.4237; 0.1686 0.9153 0.4437; 0.9947 0.4962 0.7365; 0.1660 0.7488 0.6909; 0.9997 0.6710 0.9449; 0.1676 0.9168 0.9431; 0.3322 0.9992 0.1924; 0.5003 0.2503 0.1927; 0.3346 0.1639 0.4458; 0.5010 0.4199 0.4486; 0.3335 0.9984 0.6923; 0.4994 0.2508 0.6934; 0.3366 0.1652 0.9393; 0.5002 0.4162 0.9376; 0.3355 0.5020 0.1929; 0.5005 0.7509 0.1928; 0.3312 0.6676 0.4415; 0.4996 0.9156 0.4436; 0.3347 0.5017 0.6913; 0.5000 0.7474 0.6940; 0.3317 0.6682 0.9425; 0.4997 0.9179 0.9439; 0.6683 0.9998 0.1905; 0.8354 0.2514 0.1917; 0.6669 0.1648 0.4448; 0.8255 0.4113 0.4387; 0.6666 0.0006 0.6949; 0.8327 0.2580 0.6963; 0.6640 0.1667 0.9429; 0.8269 0.4133 0.9366; 0.6687 0.5006 0.1931; 0.8390 0.7450 0.1903; 0.6649 0.6669 0.4410; 0.8312 0.9156 0.4432; 0.6757 0.4962 0.6975; 0.8330 0.7499 0.6918; 0.6673 0.6668 0.9442; 0.8320 0.9168 0.9427"}}, "run_times": ["one phase's search with PET-MAD, and its r²SCAN+rVV10 relaxations in our DFT code, 6 runs (95 atoms): 276 to 1,191 s each on 8 vCPUs (AMD EPYC, AMD EPYC 9755, Intel Xeon).", "one route's r²SCAN+rVV10 relaxations and elastic bands in our DFT code, with starts and steps from PET-MAD (95 atoms): 632 s on 8 vCPUs (AMD EPYC 9755).", "r²SCAN+rVV10 single points in our DFT code, with a search for lower electronic states and Bader charges (95 atoms): 749 s on 8 vCPUs (AMD EPYC 9755).", "the phases, bands and saddle relaxed again in r²SCAN, in our DFT code, with steps from PET-MAD (95 atoms): 435 s on 8 vCPUs (AMD EPYC 9755).", "r²SCAN single points in our DFT code, with a search for lower electronic states (95 atoms): 130 s on 8 vCPUs (AMD EPYC 9755).", "the phases, bands and saddle relaxed again in PBEsol, in our DFT code, with steps from PET-MAD (95 atoms): 376 s on 8 vCPUs (AMD EPYC 9755).", "PBEsol single points in our DFT code, with a search for lower electronic states (95 atoms): 90 s on 8 vCPUs (AMD EPYC 9755).", "the phases, bands and saddle relaxed again in LDA, in our DFT code, with steps from PET-MAD (95 atoms): 528 s on 8 vCPUs (AMD EPYC 9755).", "LDA single points in our DFT code, with a search for lower electronic states (95 atoms): 114 s on 8 vCPUs (AMD EPYC 9755).", "HSE06 single points in our DFT code, with a search for lower electronic states (95 atoms): 41 s on one H100."]}